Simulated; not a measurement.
{"formula": "Mg3P2", "space_group": "R-3c", "property": "electric field gradients and quadrupole couplings", "method": {"name": "r²SCAN", "program": "dft", "known_error": "In our tests on 74 crystals, 83 quadrupole couplings of various elements lay typically 10% from the measured ones, and within 25% four times in five, though small ones can be far off."}, "notes": ["The gradients are for atoms at rest. Vzz is the tensor's principal value of largest size. A coupling is the size of eQVzz/h, for the isotope's tabulated quadrupole moment Q (Stone, IAEA, INDC(NDS)-0833, 2021).", "The remaining notes are on the crystal's structure and ground state.", "The gap in r²SCAN is typically 20 to 30% too narrow, by our tests."], "caution": "The crystal's structure or ground state is in some doubt; see the notes after the results.", "values": {"sites": {"Mg": {"Vzz_1e21_V_per_m2": 1.81, "asymmetry": 0.18, "Vzz_axis": "at 75° to its shortest bond (to P)", "isotope": "25Mg", "quadrupole_coupling_size_MHz": 8.7, "highest_NQR_line_MHz": 2.59}, "P": {"Vzz_1e21_V_per_m2": -0.41, "asymmetry": 0.0}}}, "structure": {"cell": {"a": 6.612, "c": 16.44}, "sites": [["Mg", "18e", 0.2806, 0, 0.25], ["P", "12c", 0, 0, 0.1351]], "relaxed_in": "r²SCAN", "starting_structure": "a calculated one from the Open Quantum Materials Database"}, "ground_state": {"method": "r²SCAN", "program": "dft", "energy_above_hull_meV_per_atom": 73, "magnetic_order": "none"}, "notes_on_the_results": {"notes": ["The remaining notes are on the crystal's structure and ground state.", "The crystal lies 73 meV per atom above another structure of this formula, a measured one (COD 1011360) in space group Ia-3."]}, "run_times": {"this_property": ["r²SCAN single point with electric field gradients (10 atoms, 6×6×6 k-mesh): 10 s on 4 vCPUs (Intel Xeon)."]}}